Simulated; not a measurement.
{"formula": "Zr10IrSb5", "space_group": "I422", "property": "electric field gradients and quadrupole couplings", "method": {"name": "r²SCAN", "program": "dft", "known_error": "These runs use's own PAW data, which differ from the ground state's."}, "notes": ["The gradients are for atoms at rest. Vzz is the tensor's principal value of largest size. A coupling is the size of eQVzz/h, for the isotope's tabulated quadrupole moment Q (Stone, IAEA, INDC(NDS)-0833, 2021). A site's number counts its element's sites in the structure's order.", "Spin–orbit coupling is left out, which can move the gradients at and beside Ir and Sb. In our tests it moved some heavy elements' by next to nothing, and Bi's in Bi₂Se₃ by over half."], "values": {"sites": {"Zr1": {"Vzz_1e21_V_per_m2": 3.13, "asymmetry": 0.14, "isotope": "91Zr", "quadrupole_coupling_size_MHz": 13.3, "highest_NQR_line_MHz": 3.98}, "Zr2": {"Vzz_1e21_V_per_m2": -6.04, "asymmetry": 0.28, "isotope": "91Zr", "quadrupole_coupling_size_MHz": 25.7, "highest_NQR_line_MHz": 7.6}, "Ir": {"Vzz_1e21_V_per_m2": 19.9, "asymmetry": 0.0, "Vzz_axis": "along c (towards a neighbouring Sb)", "isotope": "191Ir", "quadrupole_coupling_size_MHz": 393, "highest_NQR_line_MHz": 196}, "Sb1": {"Vzz_1e21_V_per_m2": 14.1, "asymmetry": 0.0, "isotope": "121Sb", "quadrupole_coupling_size_MHz": 185, "highest_NQR_line_MHz": 55.4}, "Sb2": {"Vzz_1e21_V_per_m2": 13.3, "asymmetry": 0.8, "isotope": "121Sb", "quadrupole_coupling_size_MHz": 175, "highest_NQR_line_MHz": 47.7}}}, "structure": {"cell": {"a": 11.157, "c": 5.596}, "sites": [["Zr", "4c", 0, 0.5, 0], ["Zr", "16k", 0.0766, 0.2158, 0.2458], ["Ir", "2a", 0, 0, 0], ["Sb", "2b", 0, 0, 0.5], ["Sb", "8j", 0.1632, 0.6632, 0.25]], "relaxed_in": "r²SCAN", "starting_structure": "a calculated one, made by putting other elements into a structure from the Materials Project or the Crystallography Open Database and relaxing it with the learned potential PET-OMat"}, "ground_state": {"method": "r²SCAN", "program": "dft", "energy_above_hull_meV_per_atom": 13, "magnetic_order": "none"}, "notes_on_the_results": {"notes": ["By Löwdin's projections in the DFT code, Ir's d orbitals hold 7.94 electrons, and dxy + dx²−y² − (dxz + dyz)/2 − dz² is +0.03, with z along the axis of Vzz. These counts move charge from anions to cations, so they compare only between sites with like neighbours, and to about 0.03 electron. A positive imbalance makes Vzz more positive, but uneven p orbitals, which aren't counted, often outweigh it.", "The gradient at Ir is less sure than the known error says.", "At Zr1, Zr2, Sb1 and Sb2, a coarser mesh of k-points may change the gradient by up to a quarter, or by 0.04 × 10²¹ V/m² where it is small."]}, "run_times": {"this_property": ["r²SCAN single point with electric field gradients (16 atoms, 648 k-points): 5.6 min on 4 vCPUs (Intel Xeon).", "r²SCAN single point with electric field gradients on a coarser k-mesh as a check (16 atoms, 320 k-points): 74 s on 4 vCPUs (Intel Xeon).", "r²SCAN single point (16 atoms, 320 k-points): 27 s on 16 vCPUs (AMD EPYC).", "Together these used 34 vCPU-minutes."]}}